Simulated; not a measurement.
{"formula": "BaZr(BO3)2", "space_group": "R-3c", "property": "band gap", "method": {"name": "HSE06, without phonons or spin–orbit coupling, but for the values that name the coupling", "program": "dft"}, "structure": {"cell": {"a": 5.173, "c": 34.043}, "sites": [["Ba", "6a", 0, 0, 0.25], ["Zr", "6b", 0, 0, 0], ["B", "12c", 0, 0, 0.1309], ["O", "36f", 0.0347, 0.459, 0.2968]], "relaxed_in": "r²SCAN", "starting_structure": "a measured one from the Crystallography Open Database"}, "values": {"band_gap_eV": 6.04, "gap_type": "direct", "valence_top_at": "Γ", "conduction_bottom_at": "Γ", "least_direct_gap_eV": 6.04, "band_gap_with_spin_orbit_eV": 6.04}, "ground_state": {"method": "r²SCAN", "program": "dft", "energy_above_hull_meV_per_atom": 0, "band_gap_eV": 4.86, "magnetic_order": "none"}, "notes_on_the_results": {"notes": ["Spin–orbit coupling doesn't change the gap in r²SCAN on this structure, and so is taken not to change HSE06's."], "on_the_method": {"known_error": "In our tests on 19 crystals other than halides to which it gave over 6 eV, HSE06 missed the measured gap, mostly an edge of absorption, by 0.65 eV on average, and was usually too narrow."}}, "run_times": {"this_property": ["HSE06 single point with band energies (20 atoms, 25 k-points, bands at 1 k-point): 20 s on 16 vCPUs (AMD EPYC).", "r²SCAN+SOC single point with band energies (20 atoms, 49 k-points, with a search for the band edges): 91 s on 16 vCPUs (AMD EPYC).", "Together these used 30 vCPU-minutes.", "Of these, the runs added for a study of the band edges with spin–orbit coupling used 24 vCPU-minutes."]}}